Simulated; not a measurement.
{"step": "MoF5* → MoF4* + F*", "covered_by": "Cl*, 10 in the cell, or 7.4 a nm²", "face": "Mo₃Si(110)", "about": "Part of a network of reactions for the thermal atomic layer deposition of Mo3Si on itself. The slab was cut from the crystal at rev-vdW-DF2's lattice (a = 4.891 Å), and is 6.7 Å thick, with its lowest 44% of atoms held and Si outermost. In rev-vdW-DF2 it had the lowest surface energy of 15 endings of 5 low-index faces that aren't polar, each in its smallest cell, at chemical potentials midway between those of the film's equilibria with its two neighbouring solids. In rev-vdW-DF2's tests of this slab with Cl, CO and an adatom, a finer k-mesh than the energies' moved an energy of adsorption by up to 0.008 eV (0.5%), a wider cell (where the site was the same) by 0.005 eV (0.3%), and more held layers by 0.05 eV (3.1%), where the percentages are of those energies' mean size.", "method": "Plane-wave PAW DFT in our DFT code. rev-vdW-DF2 made the structures and vibrations, from starts that learned potentials proposed, and r²SCAN+rVV10, optB88-vdW and RPBE are single points on those structures. optB88-vdW is close kin to rev-vdW-DF2, so their agreement shows little. RPBE has no dispersion, so it binds large fragments too weakly, to the slab and to each other. A star marks what is adsorbed. Energies are electronic, with no zero-point energy unless they say so. PET-MAD ran with D3 dispersion. The slab is Mo48Si24, with its lowest 32 atoms held, in a cell of 1.35 nm² by 22.5 Å, with a dipole correction. Its k-mesh is 2×2 shifted for structures and 3×3 shifted for energies, which are extrapolated from a Gaussian smearing of 0.2 eV. Each energy had a search for lower electronic states. rev-vdW-DF2's also tested for a magnet, and the other methods have spin only where it found one. In a bond or a structure the slab's atoms are marked (s) and the layer's (l), and z is from the slab's highest atom under the layer alone. Atoms count as bonded within 1.22 times the sum of their covalent radii plus 0.1 Å, and hollows of different stacking aren't told apart. Wavenumbers are with the slab held still, so by the reduced mass the stretch of a bond to one of its atoms is too low, by up to about half where that atom is much the lighter. The layer is held still too, so the stretch of a heavy atom's bond to one of its light atoms can be several times too low. The layer's copies are spectators, and whatever the equation names is added to them. Every structure has that same count, which stay whole on the slab but are arranged anew, and its energy is taken against the layer alone, as its own search arranged it, which needn't be the lowest way. What is added can squeeze the spectators into the rest of a small cell, which can cost more than on a wide face at this coverage. Only a metal atom that is added, bare or in a complex, may bond to spectators, and not if one of its ligands is their like. Any other bond to one counts as another species, and so as another step. Whether such a layer would form, or last at a process's temperature, isn't tested here. Each reactant and product is at its lowest found, in a cell of its own with the whole layer. But MoF5* was sought by landing the free molecule, so a lower form may lie behind a barrier. A path may pass through such a form, and the values still count from the given one.", "the_layer_alone_in_rev-vdW-DF2": {"copies_by_their_bonds": {"Cl to 1 Mo and 1 Si": 6, "Cl to 1 Mo": 2, "Cl to 1 Si": 2}}, "search": "The learned potential PET-MAD began 18 scans and 40 guesses with the bonds half made, tried tops in 80 further arrangements of the spectators, and refined the lowest. DFT tried 3 of its lowest paths, and a lower one may exist. Moves between sites, of the spectators too, are taken to be faster than the step.", "known_errors": ["Against 15 barriers of small molecules on Ru, Rh, Ir and NiAl, derived from measurements (three are those of functionals that match molecular beams, one of them RPBE), the mean absolute error was 0.41 eV (46% of the mean size) in rev-vdW-DF2, 0.50 (55%) in r²SCAN+rVV10, 0.35 (39%) in optB88-vdW and 0.16 (18%) in RPBE. On average rev-vdW-DF2 put the 7 from the gas 0.56 eV (77%) too low, the 5 splittings on the surface 0.29 eV (31%) too low and the 3 recombinations 0.28 eV (22%) too high. In rev-vdW-DF2, 29 differences between them of over 0.2 eV (0.87 on average) were 58% off, and 86% had the right sign. So rev-vdW-DF2 missed our pass mark (0.2 eV and 25%, with differences under 50% off and 85% right in sign). RPBE met it. Trends between faces are barely tested. No measured case had a halogen, a precursor or a large ligand, or was on Mo or a silicide.", "In all 26 whole reactions that were checked against tabulated enthalpies (of metal halides, carbonyls and RuO₄), all four methods put the way from the gaseous precursor to the film too far uphill, by a mean 1.6 to 1.9 eV a molecule (47% to 57% of the mean size). Their spread doesn't show this error, and how it's shared among the steps is unknown.", "That check is of clean faces. Among spectators only two values were checked, water's binding among O on Ru and CO's barrier to burning among O on Rh (with 0.44 of a layer, against the measured 0.5), and the mean absolute error was 0.18 eV (20% of the mean size) in rev-vdW-DF2, 0.33 (37%) in r²SCAN+rVV10, 0.18 (21%) in optB88-vdW and 0.27 (30%) in RPBE. These are too few for a pass.", "A lower arrangement may exist. A fragment that is no step's reactant has seldom had such a start.", "Of 161 random states and tops on covered faces, a search twice as long from another seed found one lower by over 0.1 eV for 29 (18%), by 1.12 eV at most, and only a higher one for 25. It found one for 1 of the 2 that had none.", "In 14 random cases with no spin in the narrower cells, VASP's r²SCAN+rVV10 gave the saddles' heights over their two ends within 0.008 eV of this program's on average (1.0% of their mean size), and 0.04 eV at worst."], "outcome": "The top is a saddle that was converged on DFT's forces, with a negative curvature along its mode. DFT relaxations from its two sides gave the structures before and after it. Those could stop at 0.05 eV/Å, so either may be a shelf and no true minimum.", "top_above_the_reactants_eV": {"covered": {"rev-vdW-DF2": 0.58, "r²SCAN+rVV10": 0.65, "optB88-vdW": 0.57, "RPBE": 0.49, "range": "0.16 eV, 28% of their mean size (0.08 eV without RPBE)"}, "clean": {"rev-vdW-DF2": 0.21, "r²SCAN+rVV10": 0.23, "optB88-vdW": 0.21, "RPBE": 0.12}}, "top_above_the_free_molecule_eV": {"covered": {"rev-vdW-DF2": -0.63, "r²SCAN+rVV10": -0.9, "optB88-vdW": -0.59, "RPBE": 1.62, "range": "2.52 eV, 270% of their mean size (0.31 eV without RPBE)", "signs": "differ, but only by RPBE's"}, "clean": {"rev-vdW-DF2": -2.69, "r²SCAN+rVV10": -2.9, "optB88-vdW": -2.7, "RPBE": -1.36}}, "rise_of_the_top_from_the_clean_face_eV": {"rev-vdW-DF2": 2.06, "r²SCAN+rVV10": 1.99, "optB88-vdW": 2.11, "RPBE": 2.99, "range": "1.00 eV, 44% of their mean size (0.12 eV without RPBE)", "signs": "agree"}, "rates": {"about": "By transition-state theory, at kT/h over the highest in free energy of the top and the two sides, with no tunnelling, diffusion or count of equivalent paths. Where two fragments meet, a constant is per site, and is to be multiplied by both coverages. The adsorbate's atoms vibrate harmonically on a rigid slab, with imaginary modes and those under 50 cm⁻¹ raised to that, which understates the entropy of what is loosely bound. They leave out the layer's own vibrations and the entropy of its arrangements. The products apart have no energy here, so no rise to them is counted.", "°C": [200, 300, 400], "forward": {"rev-vdW-DF2_zero_point_change_to_the_top_eV": -0.03, "rev-vdW-DF2_prefactor_over_the_top_at_300_°C_per_s": "1.3e+13", "log10_rate_constant_per_s": {"rev-vdW-DF2": [7.3, 8.3, 9.1], "r²SCAN+rVV10": [6.5, 7.7, 8.5], "optB88-vdW": [7.4, 8.4, 9.2], "RPBE": [8.1, 9.1, 9.7], "range": [1.6, 1.4, 1.2], "range_without_RPBE": [0.9, 0.7, 0.7]}}, "from_the_gas": {"about": "Of an ideal gas that is trapped at every collision, and then either leaves or takes this step, on 15 sites a nm². It assumes a free way to where the path begins, which may be a ready hole in the layer, so the real chance may be orders of magnitude lower.", "collisions_per_site_and_s_at_10_Pa": [5800.0, 5300.0, 4900.0], "log10_chance_per_collision_if_the_way_in_is_free": {"rev-vdW-DF2": [-1.0, -1.9, -2.6], "r²SCAN+rVV10": [0.0, -0.1, -0.6], "optB88-vdW": [-1.4, -2.3, -2.9], "RPBE": [-24.9, -21.7, -19.4], "range": [24.9, 21.6, 18.8], "range_without_RPBE": [1.4, 2.2, 2.3]}}}, "in_rev-vdW-DF2": {"apart": {"MoF5*": "Mo to 3 Mo and 3 Si; F to 1 Mo; F to 1 Si (×3)"}, "along_the_path": {"before": {"eV_against_the_top_on_the_structures_mesh": -0.57, "parting_Mo1–F3_Å": 2.17, "bonded": "Mo to 3 Mo and 3 Si; F to 1 Mo; F to 1 Si (×3)"}, "top": {"eV_against_the_top_on_the_structures_mesh": 0.0, "parting_Mo1–F3_Å": 3.08, "bonded": "Mo to 3 Mo and 3 Si; F to 1 Mo; F to 1 Si (×3)"}, "after": {"eV_against_the_top_on_the_structures_mesh": -0.05, "parting_Mo1–F3_Å": 3.25, "bonded": "Mo to 3 Mo and 3 Si; F to 1 Mo; F to 1 Mo and 1 Si; F to 1 Si (×2)"}}, "at_the_top": {"bonds_to_the_slab_Å": {"Mo1–Mo(s)": [2.49, 2.81, 2.99], "Mo1–Si(s)": [2.62, 2.75, 2.89], "F2–Mo(s)": [2.13], "F3–Si(s)": [1.66], "F4–Si(s)": [1.69], "F5–Si(s)": [1.72]}, "own_bonds_Å": {"Mo1–F2": 2.09, "Mo1–F4": 2.17, "Mo1–F5": 2.24, "Mo1–F6": 1.88}, "bader_charge_e": -2.35, "bader_charges_e": {"Mo1": 1.33, "F2": -0.65, "F3": -0.84, "F4": -0.81, "F5": -0.82, "F6": -0.56}, "work_function_eV": {"the_layer_alone": 5.65, "with_it": 6.05}, "wavenumbers_cm-1": "50 101 122 145 149 169 173 188 213 236 283 290 367 459 488 527 563 613", "to_the_nearest_spectators_Å": ["F4–Cl(l) 2.74", "F5–Cl(l) 2.77", "F2–Cl(l) 3.02"], "structure_Å": "Mo1 0.00 0.00 0.83; F2 -0.89 -1.80 1.40; F3 2.44 1.77 1.43; F4 -1.96 0.74 1.39; F5 1.75 -1.29 1.36; F6 0.19 0.43 2.65; Mo(s) -0.50 1.10 -1.71; Mo(s) 1.51 -0.27 -1.75; Mo(s) -0.95 -1.71 -0.72; Si(s) 1.70 1.78 -0.05; Si(s) 1.66 -2.18 -0.10; Si(s) -2.51 0.49 -0.19; Cl(l) -4.67 1.15 1.57; Cl(l) 1.19 -4.00 1.24; Cl(l) -2.18 -4.48 1.91"}}, "notes": ["In RPBE the reactant lies above the free molecule at this structure, so barriers and rates from that state mean little there."], "doubts": ["The barrier to getting through the layer from the gas has no estimate here, and may be what limits this step.", "Some of these results are doubtful; see the notes after them."], "notes_on_the_results": {"doubts": ["On PET-MAD 7 of 56 starts of MoF5* broke up, so it may split where it reaches the slab, as most of those starts put it in a ready hole in the layer. Its state is only the lowest that stayed whole.", "In rev-vdW-DF2 1 of 4 starts of MoF5* on the clean face didn't stay as they were. The lowest of those became MoF4* + F*, 0.06 eV above the given state, which may be short-lived.", "On a rigid slab the saddle has no imaginary mode, so its lowest one is left out of the rates."]}, "run_times": ["a search for a fragment's layers with the learned potential PET-MAD (92 atoms): 3,029 s on 16 vCPUs (AMD EPYC).", "anneals by molecular dynamics, and relaxations with a learned potential, and not DFT (82 atoms): 42 s on one shared H100.", "relaxations with a learned potential, and not DFT (82 atoms): 2 s on one shared H100.", "rev-vdW-DF2 relaxation of a slab in our DFT code, 5 runs (82 atoms): 70 to 118 s each on 16 vCPUs (AMD EPYC).", "rev-vdW-DF2 single point on a slab in our DFT code, with a search for lower electronic states, 3 runs (82 to 88 atoms): 22 to 393 s each on 16 vCPUs (AMD EPYC).", "a search for a fragment's poses with the learned potential PET-MAD (78 atoms): 1,354 s on 16 vCPUs (AMD EPYC).", "a search for a step's saddles with the learned potential PET-MAD, 2 runs (78 to 88 atoms): 873 to 975 s each on 16 vCPUs (AMD EPYC).", "a search for a fragment's poses among spectators with the learned potential PET-MAD (88 atoms): 815 s on 16 vCPUs (AMD EPYC).", "rev-vdW-DF2 search for a saddle and its ends in our DFT code, with the learned potential PET-MAD choosing the steps (88 atoms): 1,199 s on 16 vCPUs (AMD EPYC).", "r²SCAN+rVV10 single point on a slab in our DFT code, with a search for lower electronic states, 2 runs (82 to 88 atoms): 173 to 192 s each on 16 vCPUs (AMD EPYC).", "optB88-vdW single point on a slab in our DFT code, with a search for lower electronic states, 2 runs (82 to 88 atoms): 49 to 61 s each on 16 vCPUs (AMD EPYC).", "RPBE single point on a slab in our DFT code, with a search for lower electronic states, 2 runs (82 to 88 atoms): 46 to 47 s each on 16 vCPUs (AMD EPYC).", "rev-vdW-DF2 force constants of an adsorbate by finite differences in our DFT code (88 atoms): 511 s on 16 vCPUs (AMD EPYC)."]}